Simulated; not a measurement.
{"material": "amorphous SiO₂/largely crystalline HfO₂ with an oxide layer of 75% Pa and 25% B", "family": "dipole layers between amorphous silica and largely crystalline hafnia", "design": {"dopant": "B", "codopant": "Pa", "share": 75}, "added_cations_1e14_per_cm2": {"B": 1.81, "Pa": 5.44}, "method": "Learned potentials made this structure. NEP89 quenched the two films, and PET-MAD relaxed them, and then, with every mass set to 25 u, melted the middle of the stack at 5000 K, held it at 3200 K for 4.5 ps, cooled it to 1400 K in 9 ps and then to 100 K, and relaxed it. r²SCAN at 500 eV (PAW, Γ point, dipole correction) then relaxed it for up to 12 steps, towards 0.12 eV/Å. Atoms tagged 0 stayed where the potentials put them, and those tagged 2 moved as one body. The undoped stacks' and crystalline oxides' values were calculated beforehand in the DFT code, with the same PAW files. A threshold shift is the vacuum step of a blank, which is the same stack with a layer of HfO₂, less this stack's.", "check_against_measurements": "This method missed its check: for six elements, differences between mean shifts were 0.32 V off, where 0.25 was allowed and predicting no change gives 0.44. That supports a large change's direction, and not its size. The other quantities are unchecked. No measured shift was compared for B. No measured shift was compared for Pa.", "limits": "There is no silicon channel, gate metal or fixed charge, and the layer was put at the interface by hand. The potentials have no explicit long-range electrostatics. PET-MAD's energies favour large dipoles more than r²SCAN's do, so it probably exaggerates differences between layers. The slab's free faces can set its gap. The melt's height is fixed by an assumed volume for each oxide, which the added thickness mostly repeats.", "note": "This is one small glass. Its step scatters from glass to glass by 0.6 to 1.2 V, depending on the layer, so only the mean of many is a prediction. A state's shares are as the DFT code divides it among the atoms, and another division would give other shares.", "zero_of_the_shifts": "The blank only adds HfO₂ to HfO₂, which should shift nothing, yet its vacuum step lies 0.26 ± 0.05 V from that of the stack with no layer, for an unknown cause. So the zero of these shifts is unsure by about that much, and those from the blank were mostly more negative than the measured ones. This layer's mean shift is negative from the blank and positive from the stack with no layer, so the calculation doesn't show which way it moves a threshold.", "threshold_shift_of_all_cells_V": {"mean": -0.244, "standard_error": 0.064, "cells": 126, "mean_from_the_stack_with_no_layer": 0.022}, "r2SCAN": {"vacuum_step_hafnia_less_silica_eV": -1.077, "slab_gap_eV": 2.779, "highest_filled_state_shares": {"O": 0.94, "Si": 0.0, "Hf": 0.06, "Pa": 0.0, "B": 0.0}, "lowest_empty_state_shares": {"O": 0.09, "Si": 0.0, "Hf": 0.0, "Pa": 0.9, "B": 0.0}, "threshold_shift_V": 0.07, "largest_force_left_eV_per_angstrom": 0.098, "dopants": {"B": {"effective_coordination_number": 2.99, "oxygen_bond_angstrom": 1.374, "share_of_its_oxygens_on_Si": 0.33, "share_of_its_oxygens_on_Hf": 0.17}, "Pa": {"effective_coordination_number": 4.85, "oxygen_bond_angstrom": 2.147, "share_of_its_oxygens_on_Si": 0.41, "share_of_its_oxygens_on_Hf": 0.37}}, "Si_O_Si_bridges": 40, "oxygens_on_one_Si": 16, "O_O_bonds": 0}, "structure_from_the_learned_potentials": {"cell_angstrom": [10.5, 10.5, 30.0], "elements": "O Si O Si O O O O O O Si O Si O O O O Si O Si O O O Si O O Si O O O O Si Si Si O O Si O Si O O O O O O O Si Si Si O Si O Si Si O Si O O O O Si O Si Si O O O O O O Si O O Hf O O Hf Hf Hf Hf O Hf O O Hf O Hf Hf Hf Hf O Hf O O O Hf O O Hf Hf O O O O O O O O O O O Hf Hf O O O O O Hf O Hf Hf O Hf Hf O O O Hf O O O O O O O Hf O O O O O O O O Pa O O Pa O O B Pa O O O O Pa O Pa O O O O O O O B O Pa", "tags": "01110011101001001010010001100110000011100011000111010000011110111111101121121222211212222111122112211222212212121121222121121112222112111112121111111111111111111111111111", "positions_angstrom": [[3.092, 1.121, 7.798], [9.533, 9.848, 10.58], [5.423, 6.052, 9.83], [5.946, 9.352, 11.066], [2.183, 6.984, 6.007], [3.866, 6.94, 8.048], [1.514, 2.039, 9.956], [9.899, 8.62, 9.551], [2.645, 0.698, 11.89], [9.058, 6.115, 8.716], [2.915, 9.865, 10.959], [5.565, 9.463, 7.64], [1.804, 0.98, 8.764], [0.052, 6.342, 10.818], [3.583, 2.873, 5.984], [0.832, 9.074, 6.645], [8.833, 0.641, 9.861], [8.568, 6.41, 7.206], [2.131, 10.072, 9.544], [7.041, 9.083, 8.201], [3.903, 4.361, 8.281], [5.499, 6.271, 15.466], [1.005, 6.893, 8.319], [4.42, 4.039, 6.767], [9.868, 6.897, 6.316], [5.806, 7.944, 11.813], [6.816, 1.695, 11.959], [9.535, 0.22, 5.637], [8.294, 2.97, 8.267], [2.414, 6.578, 12.953], [4.48, 9.805, 10.597], [8.001, 0.454, 6.17], [0.483, 0.132, 6.372], [3.167, 1.306, 6.193], [6.786, 10.088, 5.432], [8.024, 4.979, 6.583], [3.262, 5.463, 12.058], [7.488, 6.002, 11.532], [9.505, 2.981, 12.13], [7.524, 7.674, 7.448], [7.779, 2.079, 5.992], [0.487, 0.898, 7.819], [6.926, 9.07, 9.792], [0.523, 2.454, 12.427], [7.997, 10.326, 7.699], [5.934, 3.531, 6.974], [3.774, 6.914, 6.403], [8.357, 2.2, 9.684], [1.247, 1.392, 11.451], [9.178, 4.299, 12.925], [7.532, 3.424, 6.915], [4.86, 5.596, 12.296], [3.947, 5.738, 9.154], [5.308, 9.598, 6.043], [4.627, 8.132, 5.691], [0.841, 7.464, 6.795], [4.285, 0.281, 5.625], [6.884, 2.228, 10.42], [8.775, 9.105, 11.82], [0.246, 0.102, 11.364], [0.424, 1.524, 15.625], [4.343, 5.45, 5.939], [10.266, 7.005, 9.39], [5.943, 6.373, 11.354], [9.376, 3.136, 10.526], [0.485, 7.92, 13.1], [2.704, 4.156, 12.812], [2.955, 5.619, 10.444], [5.982, 1.617, 17.063], [1.712, 0.873, 5.56], [4.551, 5.291, 16.293], [5.899, 2.521, 12.947], [3.645, 3.103, 22.561], [6.347, 8.523, 19.231], [4.8, 5.067, 20.388], [8.845, 8.349, 24.516], [9.202, 8.341, 17.475], [10.142, 3.098, 24.144], [2.231, 8.35, 23.043], [4.894, 3.098, 24.145], [6.366, 10.098, 22.753], [1.588, 1.13, 18.856], [2.35, 4.853, 20.874], [8.894, 6.598, 22.558], [9.054, 10.104, 20.443], [8.845, 1.351, 24.515], [10.142, 6.598, 24.143], [10.143, 10.097, 24.145], [7.479, 1.348, 23.04], [6.868, 1.424, 18.87], [2.461, 8.387, 20.946], [6.856, 7.646, 15.512], [2.166, 6.582, 18.898], [8.894, 10.097, 22.558], [3.596, 8.351, 24.519], [6.48, 4.61, 19.259], [9.702, 8.184, 19.453], [3.596, 4.855, 24.52], [2.23, 4.852, 23.044], [1.232, 4.858, 18.988], [7.788, 3.322, 18.342], [0.786, 4.849, 24.566], [3.596, 1.352, 24.518], [8.846, 4.85, 24.516], [1.117, 6.6, 22.755], [6.888, 8.373, 17.324], [8.896, 3.099, 22.557], [6.039, 8.348, 24.564], [8.081, 10.12, 18.65], [6.367, 3.098, 22.755], [0.049, 0.414, 14.506], [4.893, 10.098, 24.145], [3.735, 3.26, 20.479], [5.023, 8.22, 20.831], [6.038, 1.348, 24.566], [5.185, 4.87, 17.692], [1.117, 3.099, 22.756], [1.117, 10.1, 22.756], [7.48, 4.848, 23.04], [4.436, 7.715, 18.524], [2.229, 1.35, 23.044], [8.736, 6.546, 20.457], [7.687, 8.444, 20.92], [7.479, 8.349, 23.041], [3.808, 9.886, 20.495], [2.327, 3.067, 18.944], [2.713, 9.995, 18.722], [3.645, 10.1, 22.56], [4.893, 6.598, 24.144], [6.366, 6.598, 22.753], [3.646, 6.601, 22.56], [7.584, 4.912, 20.963], [7.282, 3.994, 15.438], [0.788, 8.349, 24.568], [4.125, 3.953, 15.411], [1.654, 2.473, 15.147], [3.644, 6.748, 20.41], [8.136, 7.455, 13.934], [10.007, 5.269, 19.669], [0.788, 1.348, 24.568], [7.215, 6.559, 19.119], [6.038, 4.847, 24.566], [5.474, 10.398, 19.413], [0.584, 4.461, 17.136], [2.388, 8.547, 11.706], [1.895, 4.527, 14.814], [3.743, 9.105, 15.814], [0.667, 8.289, 16.939], [5.808, 2.281, 15.133], [9.62, 2.496, 15.789], [3.036, 6.022, 16.297], [1.722, 7.741, 12.596], [9.326, 6.478, 12.571], [2.912, 1.3, 20.761], [6.519, 0.075, 11.996], [5.838, 9.105, 14.665], [0.141, 0.684, 20.012], [2.672, 8.113, 17.323], [7.458, 0.917, 14.728], [8.695, 10.092, 13.867], [7.741, 1.115, 20.778], [5.515, 2.708, 19.738], [8.426, 1.753, 12.472], [8.655, 6.55, 16.678], [0.786, 0.929, 17.081], [8.694, 9.208, 15.731], [0.079, 5.383, 14.7], [4.715, 9.78, 15.078], [4.548, 0.591, 14.786], [8.994, 4.382, 16.425]]}, "structure_after_r2SCAN": {"cell_angstrom": [10.5, 10.5, 30.0], "elements": "O Si O Si O O O O O O Si O Si O O O O Si O Si O O O Si O O Si O O O O Si Si Si O O Si O Si O O O O O O O Si Si Si O Si O Si Si O Si O O O O Si O Si Si O O O O O O Si O O Hf O O Hf Hf Hf Hf O Hf O O Hf O Hf Hf Hf Hf O Hf O O O Hf O O Hf Hf O O O O O O O O O O O Hf Hf O O O O O Hf O Hf Hf O Hf Hf O O O Hf O O O O O O O Hf O O O O O O O O Pa O O Pa O O B Pa O O O O Pa O Pa O O O O O O O B O Pa", "tags": "01110011101001001010010001100110000011100011000111010000011110111111101121121222211212222111122112211222212212121121222121121112222112111112121111111111111111111111111111", "positions_angstrom": [[3.092, 1.121, 7.798], [9.545, 9.839, 10.584], [5.434, 6.056, 9.826], [5.961, 9.362, 11.065], [2.183, 6.984, 6.007], [3.866, 6.94, 8.048], [1.529, 2.035, 9.96], [9.898, 8.637, 9.518], [2.663, 0.692, 11.895], [9.058, 6.115, 8.716], [2.94, 9.871, 10.953], [5.565, 9.463, 7.64], [1.804, 0.98, 8.764], [0.028, 6.417, 10.845], [3.583, 2.873, 5.984], [0.832, 9.074, 6.645], [8.844, 0.626, 9.858], [8.568, 6.41, 7.206], [2.14, 10.07, 9.547], [7.041, 9.083, 8.201], [3.903, 4.361, 8.281], [5.667, 6.188, 15.495], [1.005, 6.893, 8.319], [4.42, 4.039, 6.767], [9.868, 6.897, 6.316], [5.774, 7.955, 11.801], [6.877, 1.669, 11.996], [9.535, 0.22, 5.637], [8.294, 2.97, 8.267], [2.471, 6.582, 12.97], [4.506, 9.846, 10.59], [8.001, 0.454, 6.17], [0.483, 0.132, 6.372], [3.167, 1.306, 6.193], [6.786, 10.088, 5.432], [8.024, 4.979, 6.583], [3.31, 5.454, 12.079], [7.528, 6.09, 11.559], [9.547, 2.961, 12.105], [7.524, 7.674, 7.448], [7.779, 2.079, 5.992], [0.487, 0.898, 7.819], [6.942, 9.07, 9.796], [0.563, 2.462, 12.421], [7.997, 10.326, 7.699], [5.934, 3.531, 6.974], [3.774, 6.914, 6.403], [8.368, 2.184, 9.678], [1.268, 1.381, 11.45], [9.195, 4.313, 12.838], [7.532, 3.424, 6.915], [4.91, 5.593, 12.298], [3.947, 5.738, 9.154], [5.308, 9.598, 6.043], [4.627, 8.132, 5.691], [0.841, 7.464, 6.795], [4.285, 0.281, 5.625], [6.914, 2.216, 10.461], [8.822, 9.078, 11.835], [0.254, 0.099, 11.377], [0.496, 1.512, 15.72], [4.343, 5.45, 5.939], [10.258, 7.02, 9.381], [5.964, 6.392, 11.34], [9.409, 3.106, 10.504], [0.537, 7.905, 13.12], [2.762, 4.174, 12.891], [2.98, 5.607, 10.47], [6.121, 1.55, 17.104], [1.712, 0.873, 5.56], [4.648, 5.291, 16.347], [5.984, 2.487, 13.025], [3.67, 3.049, 22.653], [6.383, 8.487, 19.307], [4.818, 5.001, 20.506], [8.87, 8.296, 24.608], [9.258, 8.325, 17.559], [10.167, 3.044, 24.236], [2.256, 8.297, 23.135], [4.919, 3.045, 24.237], [6.391, 10.045, 22.846], [1.646, 1.077, 18.963], [2.347, 4.82, 20.955], [8.919, 6.544, 22.65], [9.066, 10.059, 20.542], [8.87, 1.298, 24.608], [10.167, 6.544, 24.236], [10.168, 10.044, 24.237], [7.504, 1.295, 23.132], [6.895, 1.387, 18.967], [2.498, 8.322, 21.031], [6.986, 7.59, 15.584], [2.276, 6.515, 18.931], [8.919, 10.044, 22.65], [3.621, 8.298, 24.611], [6.484, 4.567, 19.371], [9.714, 8.154, 19.54], [3.621, 4.802, 24.612], [2.255, 4.798, 23.136], [1.288, 4.842, 19.076], [7.819, 3.298, 18.468], [0.811, 4.795, 24.658], [3.621, 1.298, 24.61], [8.871, 4.796, 24.608], [1.142, 6.547, 22.847], [6.952, 8.303, 17.401], [8.921, 3.045, 22.649], [6.064, 8.294, 24.656], [8.095, 10.082, 18.739], [6.392, 3.044, 22.847], [0.072, 0.444, 14.577], [4.918, 10.044, 24.237], [3.74, 3.208, 20.579], [5.073, 8.166, 20.927], [6.063, 1.295, 24.658], [5.236, 4.904, 17.776], [1.142, 3.045, 22.848], [1.142, 10.047, 22.848], [7.505, 4.795, 23.132], [4.456, 7.742, 18.632], [2.254, 1.296, 23.136], [8.747, 6.501, 20.54], [7.716, 8.389, 21.006], [7.504, 8.296, 23.133], [3.85, 9.827, 20.593], [2.334, 3.026, 19.047], [2.75, 9.935, 18.824], [3.67, 10.046, 22.652], [4.918, 6.544, 24.236], [6.391, 6.544, 22.845], [3.67, 6.548, 22.652], [7.636, 4.86, 21.045], [7.425, 3.917, 15.621], [0.813, 8.295, 24.66], [4.196, 3.934, 15.516], [1.651, 2.523, 15.176], [3.692, 6.705, 20.509], [8.23, 7.546, 13.948], [9.988, 5.287, 19.544], [0.813, 1.294, 24.66], [7.222, 6.511, 19.221], [6.063, 4.794, 24.658], [5.506, 10.36, 19.512], [0.754, 4.484, 17.154], [2.432, 8.546, 11.707], [1.988, 4.546, 14.891], [3.877, 9.07, 15.897], [0.728, 8.233, 17.077], [5.912, 2.259, 15.204], [9.695, 2.446, 16.054], [3.171, 6.076, 16.301], [1.778, 7.742, 12.602], [9.368, 6.459, 12.622], [2.922, 1.239, 20.846], [6.575, 0.051, 12.017], [5.969, 9.068, 14.755], [0.14, 0.634, 20.035], [2.751, 8.118, 17.398], [7.529, 0.892, 14.716], [8.762, 10.04, 13.92], [7.76, 1.07, 20.867], [5.496, 2.66, 19.787], [8.492, 1.729, 12.49], [8.727, 6.536, 16.704], [0.981, 0.87, 17.124], [8.792, 9.2, 15.807], [0.11, 5.242, 14.726], [4.845, 9.747, 15.16], [4.676, 0.565, 14.878], [9.11, 4.352, 16.633]]}, "run_times": ["melt and quench of 2 cells with the learned potential PET-MAD, 64 runs (170 atoms): 2,174 to 5,826 s each on 4 vCPUs (AMD EPYC, Intel Xeon).", "r²SCAN relaxation, 128 runs (170 atoms): 224 to 2,794 s each on 16 vCPUs (AMD EPYC, Intel Xeon).", "HSE06 single point, 4 runs (170 atoms): 547 to 1,471 s each on 16 vCPUs (AMD EPYC, Intel Xeon)."]}